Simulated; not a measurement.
{"formula": "ZnSeO3", "space_group": "Pnma", "property": "point defect", "of": {"defect": "Al on Zn's site"}, "method": {"name": "r²SCAN supercell at one k-point, searched from several starting structures in PBEsol, relaxed in VASP, given its energies by single points in our DFT code, corrected for its size, and set against HSE06's band edges", "program": "VASP 6.6.1 for the supercells' structures, with our DFT code for their energies, our DFT code for the band edges and the permittivity, and pydefect 0.10.1 for the correction", "known_error": "Twenty donors' levels were 0.15 eV from measured ones on average, but the seven deeper than 0.1 eV were 0.4 off and the worst 1.4; formation energies were 0.5 eV off for Schottky and Frenkel pairs, nearly all in halides, and a like calculation of neutral oxygen vacancies was 0.8 eV off. All those tests but the oxygen vacancies' had VASP's energies for the supercells, and not our DFT code's. The cells weren't relaxed again in our DFT code, which would usually change the energies only slightly."}, "notes": ["Charges from +1 to −1 were calculated, in a supercell of 80 atoms whose images lie 10.1 Å apart. There, at one mean-value k-point, away from Γ, VASP relaxed eleven defect structures with PBEsol, and then, with r²SCAN, the best at each charge that the defect held. A relaxation stops, often at its first step in the second functional, once it is predicted to gain under 4 meV more in the first or 8 meV in the second, and that gain is counted. One that runs out of steps may have up to 50 meV left. The size correction (after Kumagai and Oba) uses a static permittivity of 10 to 21 by axis.", "The remaining notes are on the crystal's structure and ground state.", "A real form can lie above another if it is made at high pressure or temperature. DFT can also misrank two forms, as r²SCAN puts rutile above anatase, and hcp Co above bcc.", "The gap in r²SCAN is typically 20 to 30% too narrow, by our tests."], "caution": "Some of these results are doubtful; see the notes after them.", "structure": {"cell": {"a": 5.929, "b": 7.661, "c": 5.046}, "sites": [["Zn", "4a", 0, 0, 0], ["Se", "4c", 0.0271, 0.25, 0.484], ["O", "4c", 0.0743, 0.25, 0.8203], ["O", "8d", 0.1878, 0.0777, 0.3679]], "relaxed_in": "r²SCAN", "starting_structure": "a calculated one from the Materials Project"}, "values": {"host_band_gap_eV": 5.18, "stable_charges": [1], "further_charges_may_be_stable": true, "transition_levels": [], "formation_energy_with_fermi_level_at_valence_band_top_eV": {"+1": -0.84}, "formation_energy_with_fermi_level_in_mid_gap_eV": 1.75, "growth_for_these_energies": {"favours_the_defect": "most", "chemical_potentials_from_elements_at_0_K_eV": {"Al": -6.67, "Zn": -2.16}, "in_equilibrium_with": ["elemental Se", "solid Zn₂Se₃O₈ (structure by analogy)", "solid ZnAl₂O₄ from the Materials Project"]}}, "ground_state": {"method": "r²SCAN", "program": "our DFT code", "energy_above_hull_meV_per_atom": 44, "magnetic_order": "none"}, "notes_on_the_results": {"notes": ["Aligned by the mean electrostatic potential, HSE06's valence-band top lies 0.59 eV below r²SCAN's, and its conduction-band bottom 0.41 eV above r²SCAN's, whose gap is 4.18 eV with the supercell's settings. Unless it is said below, a deep level stays put while those edges move, so its depth changes by that edge's shift.", "The formation energies and levels are from single points in our DFT code with r²SCAN, at the same k-point, on the structures that VASP relaxed: the perfect cell's and the defect's at charges of +1, 0 and −1. The elements' energies are our DFT code's too, as the chemical potentials are. The structures, the spins, the orbitals that decide which states count and the relaxation that follows a capture are VASP's. So are r²SCAN's own gap and band edges above.", "At a charge of +1, it has 6 O at 1.88 to 2.03 Å, where Zn had 6 O at 2.06 to 2.25 Å. At a charge of −1, it has 6 O at 1.74 to 2.25 Å, where Zn had 6 O at 2.06 to 2.25 Å, and one O atom has moved 0.9 Å off its site.", "The following capture's numbers are only for information, and aren't settled, since the energy of one of its two charges isn't. At a charge of −1 the defect can capture a hole from the valence-band top, which frees 3.37 eV. The atoms then move, by 3.5 amu^½ Å in mass-weighted distance, and give 1.14 eV to phonons, so the emission peaks at 2.23 eV. Of that relaxation, 0.32 eV is the correction for the cell's size, mostly for the ions' polarisation beyond it. The motion and its forces are only those within the cell. By the forces that set off that motion, the phonons' mean energy is 52 meV, and so the Huang–Rhys factor is 22. That makes the band 0.57 eV wide at half its height in the cold, and 0.65 eV at 300 K. The two states' parabolas cross 1.1 eV up, which is the classical barrier to capture without light. Any error in HSE06's gap passes into these energies. This capture is at the level (0/−1), 3.37 eV above the valence-band top and 1.81 eV below the conduction-band bottom. That isn't among the levels above, since the state at a charge of 0 misses being stable by 0.26 eV where it comes nearest. In that state, with one unpaired electron and 73% of the atoms' spin on one Se and one O, it has 6 O at 1.79 to 2.16 Å, where Zn had 6 O at 2.06 to 2.25 Å.", "At a charge of −1, but for the move of the conduction-band bottom to HSE06's, electrons are bound hardly more deeply than in the perfect crystal, if at all, and may lie on the host. So that charge isn't counted. Whether a charge more negative than +1 is stable isn't known, since that turns on an energy that this method can't give.", "These numbers aren't settled, and are only for information. With the Fermi level at the valence-band top, the formation energy came out at 3.06 eV at a charge of 0 and 6.43 eV at −1. Counted from the valence-band top, the runs put the level (+1/−1) at 3.63 eV.", "O₂ is taken as no richer than at 1000 K and 1 bar, and all else is at 0 K. With the Fermi level less than 0.84 eV above the valence-band top its energy is below zero, so it would form until it had pushed the Fermi level back.", "Only the nearest neighbours are listed, so longer bonds may be left out. HSE06 often makes so wide a gap too narrow, by a few tenths of an eV or, in the widest, by over 2 eV, so levels may lie further from one edge or both than is given, and one just inside the true gap may be missed. The edges' error also passes into the formation energies of charged states, and of those with a shallow or localised carrier.", "The remaining notes are on the crystal's structure and ground state.", "The crystal lies 44 meV per atom above another structure of this formula, a measured one (COD 9017370) in space group Pbca."]}, "run_times": {"this_property": ["Our DFT code, r²SCAN single point (20 atoms, 54 k-points): 9 s on 4 vCPUs (Intel Xeon 6975P-C).", "Our DFT code, HSE06 single point with band energies (20 atoms, 24 k-points, bands at 3 k-points): 77 s on 16 vCPUs (Intel Xeon).", "Our DFT code, r²SCAN single point with band energies (20 atoms, 96 k-points, bands at 4 k-points): 12 s on 4 vCPUs (Intel Xeon).", "Our DFT code, r²SCAN DFPT Γ-point phonons, permittivity and Born charges with their ground state (20 atoms, 54 k-points, further k-points of its own for the field's response): 56 s on 16 vCPUs (AMD EPYC).", "pydefect, finite-size charge corrections, 11 runs: 2 to 3 s each on 4 vCPUs (AMD EPYC), summing to 27 s.", "Our DFT code, r²SCAN single point, 4 runs (80 atoms, 1 k-point): from 21 s to 87 s (spin-polarised) on 4 vCPUs (Intel Xeon), summing to 2.6 min.", "Its runs, timed or not, include those on the perfect crystal, and any on an element, but not those behind its hull of competing phases."]}}